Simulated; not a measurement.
{"formula": "CdAl2Se4", "space_group": "Fd-3m", "property": "refractive index and optical absorption", "method": {"name": "r²SCAN by independent particles, moved to HSE06's gap, without excitons, local fields, phonons or spin–orbit coupling", "program": "dft", "known_error": "In our tests on 54 crystals with direct gaps over 1.2 eV, it missed the refractive index measured below the gap by 3% on average, while Abbe numbers were about a quarter too high, and absorption near the edge was often only half the measured."}, "notes": ["The onsets share the error of HSE06's gap. In our tests on 150 semiconductors to which it gave 1 to 4 eV, HSE06 missed the measured gap by 0.3 eV on average, and was up to about 1 eV too narrow in ionic ones.", "The remaining notes are on the crystal's structure and ground state.", "A real form can lie above another if it is made at high pressure or temperature. DFT can also misrank two forms, as r²SCAN puts rutile above anatase, and hcp Co above bcc.", "The gap in r²SCAN is typically 20 to 30% too narrow, by our tests."], "caution": "Some of these results are doubtful; see the notes after them.", "values": {"refractive_index_at_long_wavelengths": 2.62, "electronic_permittivity": 6.87, "refractive_index_at_589_nm": 2.82, "abbe_number": null, "onset_of_direct_absorption_at_1_per_μm_eV": 2.47, "onset_above_band_gap_eV": 0.08, "onset_of_direct_absorption_at_10_per_μm_eV": 3.53, "direct_absorption_at_589_nm_per_μm": 0, "efficiency_of_an_ideal_solar_cell_0.5_μm_thick_by_direct_absorption_percent": 12.4}, "structure": {"origin_choice": 2, "cell": {"a": 10.865}, "sites": [["Cd", "8a", 0.125, 0.125, 0.125], ["Al", "16d", 0.5, 0.5, 0.5], ["Se", "32e", 0.2636, 0.2636, 0.2636]], "relaxed_in": "r²SCAN", "starting_structure": "a calculated one from the Materials Project"}, "ground_state": {"method": "r²SCAN", "program": "dft", "energy_above_hull_meV_per_atom": 58, "magnetic_order": "none"}, "notes_on_the_results": {"notes": ["Every transition is moved up by 0.36 eV, which makes the least direct gap 2.44 eV, as in HSE06. The band gap in HSE06 is 2.39 eV, and without phonons nothing is absorbed between the two.", "The transition across r²SCAN's least direct gap, at Γ, is allowed: its Kane energy 2|p|²/m is 15.63 eV, as a mean over polarisations. That is summed over the 3 transitions within about 0.03 eV of the lowest.", "Up to 9 eV, the mean ε₂, smoothed by 0.1 eV, has peaks of 12 at 5.4 eV and 13 at 6.4 eV.", "The index rises by 0.2291 from 656 to 486 nm, for an Abbe number of 7.9, which doesn't count, since the crystal absorbs at or near those wavelengths.", "Sunlight (AM1.5G) offers 7.6 mA/cm² above the band gap of 2.39 eV, of which a film 500 nm thick on a mirror, with no reflection at its front, absorbs 6.4. With only the radiative loss of a perfect absorber with that gap, a film's efficiency would be 12.4%.", "Spin–orbit coupling, which is left out, narrows the band gap by 0.09 eV, and may move the onsets by as much.", "The remaining notes are on the crystal's structure and ground state.", "The crystal lies 58 meV per atom above another structure of this formula, a measured one (COD 1537367) in space group I-4."]}, "run_times": {"this_property": ["HSE06 single point with band energies (14 atoms, 3×3×3 k-mesh, bands at 4 k-points): 22 s on 16 vCPUs (AMD EPYC).", "r²SCAN single point with independent-particle optics (14 atoms, 4×4×4 k-mesh, 150 bands, k·p interpolation between the k-points): 44 s on 4 vCPUs (AMD EPYC).", "r²SCAN single point with independent-particle optics (14 atoms, 4×4×4 k-mesh, 1 k-point for the optics, 24 empty bands): 12 s on 4 vCPUs (AMD EPYC).", "Together these used 9.6 vCPU-minutes."]}}